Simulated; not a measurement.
{"formula": "MgZrCoRh", "space_group": "F-43m", "property": "relaxed structure and formation energy", "method": {"name": "r²SCAN", "program": "dft", "known_error": "On magnetic metals in our tests, it missed measured formation enthalpies by 0.08 eV per atom and volumes by 2% on average. Its competing phases and elements may have used any of our builds. Put on one zero, their energies agreed within 0.13 meV per atom in nine of ten, but about one magnetic run in fifty ended in another state."}, "notes": ["A learned potential took the relaxation's first steps, and DFT finished it. No distortion of lower symmetry was looked for, except any that an order of spins or orbitals brings, so the crystal may be unstable against one.", "The hull is built from a list of measured and predicted phases of these elements, in the same method. Most of those were relaxed by a learned potential and then loosely by DFT, which in a few left the potential's cell as it was.", "In our tests the cohesive energies of 22 transition metals missed by 0.4 eV per atom on average, and a compound carries its elements' errors in proportion.", "The states at the Fermi level are averaged over about 0.1 eV.", "Our list of phases has no other structure of this formula, so none was compared.", "r²SCAN puts the magnetic metals Cr, Fe and Co too low in energy beside many of their compounds, so one that has been made can seem unstable, most of all where that element is among its competing phases. In our tests, the formation energies of CoSb, Co₂P, Zr₂Co, HfCo₂, FeGe, FeSi and Cr₃Si lay about 0.1 to 0.2 eV per atom above measured ones, but those of Pt's alloys with Cr or Fe (CrPt₃, FePt, FePt₃ and Fe₃Pt) lay about as far below.", "r²SCAN can give a metal moments that are too large, or that the real one lacks, and can choose the wrong order."], "caution": "Some of these results are doubtful; see the notes after them.", "structure": {"cell": {"a": 6.303}, "sites": [["Mg", "4a", 0, 0, 0], ["Zr", "4b", 0.5, 0.5, 0.5], ["Co", "4c", 0.25, 0.25, 0.25], ["Rh", "4d", 0.75, 0.75, 0.75]], "relaxed_in": "r²SCAN", "before_relaxation": {"source": "a calculated one from the Alexandria database", "space_group": "F-43m", "cell": {"a": 6.312}, "sites": [["Mg", "4a", 0, 0, 0], ["Zr", "4b", 0.5, 0.5, 0.5], ["Co", "4c", 0.25, 0.25, 0.25], ["Rh", "4d", 0.75, 0.75, 0.75]]}}, "values": {"formation_energy_eV_per_atom": -0.461, "energy_above_hull_meV_per_atom": 62, "cohesive_energy_eV_per_atom": 4.85, "band_gap_eV": 0.0, "states_at_fermi_level_per_eV_per_atom": 0.39, "unenhanced_sommerfeld_coefficient_mJ_per_K2_per_mol_of_atoms": 0.91, "density_g_per_cm3": 7.36, "volume_Å3_per_atom": 15.65, "magnetic_order": "antiferromagnetic", "kind_of_order_is_decided_in_this_method": true, "net_moment_μB_per_formula_unit": 0.0, "dimensions_of_bonding": 3, "is_polar": false, "nearest_neighbours_Å": {"Mg–Co": 2.73, "Mg–Rh": 2.73, "Zr–Co": 2.73}, "neighbours": {"Mg": "4 Co at 2.73 Å, 4 Rh at 2.73 Å and 6 Zr at 3.15 Å", "Zr": "4 Co at 2.73 Å, 4 Rh at 2.73 Å and 6 Mg at 3.15 Å", "Co": "4 Mg at 2.73 Å, 4 Zr at 2.73 Å and 6 Rh at 3.15 Å", "Rh": "4 Mg at 2.73 Å, 4 Zr at 2.73 Å and 6 Co at 3.15 Å"}, "lowest_mixture_of_other_formulas": [{"formula": "MgZrRh2", "space_group": "Fm-3m", "share_of_atoms": 0.457, "formation_energy_eV_per_atom": -0.85, "structure_is_from": "the Materials Project"}, {"formula": "Zr6Co23", "space_group": "Fm-3m", "share_of_atoms": 0.195, "formation_energy_eV_per_atom": -0.195, "structure_is_from": "the Materials Project"}, {"formula": "ZrCo", "space_group": "Pm-3m", "share_of_atoms": 0.191, "formation_energy_eV_per_atom": -0.318, "structure_is_from": "the Materials Project"}, {"formula": "Mg44Rh7", "space_group": "F-43m", "share_of_atoms": 0.157, "formation_energy_eV_per_atom": -0.228, "structure_is_from": "the Materials Project"}], "energy_above_that_mixture_meV_per_atom": 62}, "notes_on_the_results": {"notes": ["The formation energy is relative to hcp Mg, ω-Zr (lower in r²SCAN than its usual form), ferromagnetic fcc Co (lower in r²SCAN than its usual form) and fcc Rh.", "In its magnetic order, a distortion strains the crystal by up to 0.6%, which is averaged out in the structure that is given."]}, "run_times": {"relaxation_and_ground_state": ["The learned potential PET-OMat, first guess at the structure, which DFT may not use (4 atoms): 5 s on 4 vCPUs (AMD EPYC).", "r²SCAN single point, 7 runs: from 5 s (4 atoms, 8×8×8 k-mesh, light settings) to 41 s (16 atoms, 128 k-points, spin-polarised, light settings) on 4 vCPUs (Intel Xeon), summing to 1.9 min.", "r²SCAN single point, 2 runs (spin-polarised): 31 s (8 atoms, 1,728 k-points) and 53 s (16 atoms, 864 k-points) on 16 vCPUs (Intel Xeon).", "r²SCAN relaxation (4 atoms, 9×9×9 k-mesh, spin-polarised, 5 steps): 17 s on 4 vCPUs (Intel Xeon).", "r²SCAN relaxation, 4 runs (spin-polarised): from 8 s (8 atoms, 294 k-points, 4 steps) to 38 s (8 atoms, 1,728 k-points, 4 steps) on 16 vCPUs, summing to 90 s.", "r²SCAN single point with band energies (8 atoms, 1,728 k-points, bands at 186 k-points, spin-polarised): 42 s on 16 vCPUs (Intel Xeon).", "Together these used 67 vCPU-minutes."]}}